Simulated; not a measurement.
{"material": "amorphous BeTiO₃ on Si", "family": "amorphous insulators on silicon, germanium and other cubic channels", "design": {"channel": "Si", "host": "Be", "guest": "Ti", "share": 0.5, "nitrogen": 0}, "what": "one periodic stack of amorphous BeTiO₃ and Si(001), with two interfaces", "formula": "Be26Ti26O94Si88", "method": "A stack is periodic, with two abrupt interfaces on Si(001), and has no native oxide, interlayer, hydrogen or fixed charge. The insulator has just enough extra anions to take the electrons of the faces' cut bonds. The insulator was melted and quenched between the faces by the learned potential PET-MAD, with every mass set to 25 u, under restraints that keep the channel whole, its back bonds free of anions, the anions apart and the film unpolarised. Then r²SCAN relaxed it for up to about eight steps at one k-point, with the channel's inner planes held, and lined up the two sides by the potentials at their atoms. The insulator's edges are medians over 6 cells of the glass alone, which PET-MAD quenched and r²SCAN relaxed. They are from PBE0 with 1/ε∞ of exact exchange, in one snapshot of PET-MAD's zero-point and 300 K vibrations. The channel's edges are HSE06's at r²SCAN's lattice, with the valence edge raised as spin–orbit coupling raises r²SCAN's. The code is our DFT code, but for the channel's lattice and spin–orbit shift and the glass's ε∞, which are VASP's.", "check_against_measurements": {"summary": "This method failed its check, against internal photoemission from one group on 12 channels and photoemission from seven groups on silicon. Between channels, a change in the insulator's conduction edge over the channel's valence edge was 0.68 eV off (root mean square), where 0.5 was allowed and predicting no change gives 0.70. A change of insulator was 0.69 eV off for electrons, against 0.64, and 0.87 for holes, against 0.92. Without silica, both were about twice as far off as predicting no change. Against internal photoemission, the conduction edges of insulators other than silica lay 0.5 eV too low on silicon, on average, and 0.5 eV too high on germanium. Barriers for holes were 0.7 eV too high on average, and Al₂O₃'s and HfO₂'s on silicon 0.9 to 2.3 eV too high. Nine of the alloy channels weren't compared, SiGe among them. The channel's gap, which the barrier for electrons subtracts, is unchecked, as are the density, the permittivity and the bonds.", "properties": {}}, "caveats": ["The potential feels no long-range field, and it sets where the ions near the interface end up, and so the interface's dipole. Melting eight pairs again in r²SCAN moved their mean barriers by up to 0.7 eV, and the standard errors leave that out.", "A stack has a gap if r²SCAN gives it over 0.3 eV at its one k-point. The others are averaged in, and the mean is unsound if they are the majority.", "By our own rule, a cell is partly crystallised if its cations' strongest Bragg peak is over half a perfect crystal's. Glassy ones have 0.15 to 0.4 of it, and some lie between.", "The hybrid's gaps of these glasses can miss those of real films by about 2 eV either way. Silica's is 9.9 eV against a measured 8.9 (Afanas'ev and Stesmans, 2000)."], "against_photoemission": "This very pair wasn't compared. In the check's TiO₂ on Si, the barrier for holes is 1.13 eV above one group's measured value. This design may miss by another amount.", "this_stack": {"electron_barrier_ev": null, "hole_barrier_ev": null, "r2scan_gap_at_one_k_point_ev": 0.124}, "mean_of_all_stacks": {"electron_barrier_ev": null, "hole_barrier_ev": null, "percent_with_a_gap": 20.0}, "partly_crystallised": false, "strongest_bragg_peak_of_the_cations": 0.206, "mean_atom_of_the_channel_faces": {"bonds_to_insulator_anions": 2.0, "bonds_to_insulator_cations": 0.0, "bonds_along_the_face": 0.0, "share_with_under_four_bonds": 0.0}, "largest_force_left_ev_angstrom": 0.107, "quench_ps": 14.7, "structure_from_learned_potential": {"lattice_angstrom": [[10.88, 0.0, 0.0], [0.0, 10.88, 0.0], [0.0, 0.0, 29.662]], "sites_fractional": [["Si", 0.0052, 0.0152, 0.4584], ["Si", 0.2085, 0.2223, 0.4607], ["Si", 0.9737, 0.4844, 0.453], ["Si", 0.264, 0.7745, 0.468], ["Si", 0.476, 0.9809, 0.4629], ["Si", 0.7709, 0.2829, 0.4539], ["Si", 0.5115, 0.5256, 0.4575], ["Si", 0.7197, 0.7289, 0.463], ["Si", 0.1186, 0.3705, 0.412], ["Si", 0.3675, 0.124, 0.4171], ["Si", 0.1236, 0.8746, 0.4162], ["Si", 0.3646, 0.6324, 0.4158], ["Si", 0.6204, 0.3833, 0.4114], ["Si", 0.8731, 0.1292, 0.4117], ["Si", 0.6196, 0.8764, 0.4161], ["Si", 0.8639, 0.6303, 0.4128], ["Si", 0.998, 0.2485, 0.365], ["Si", 0.2489, 0.998, 0.3684], ["Si", 0.9994, 0.7511, 0.3687], ["Si", 0.2487, 0.4997, 0.3687], ["Si", 0.4954, 0.2479, 0.3691], ["Si", 0.747, 0.9986, 0.3686], ["Si", 0.4973, 0.7501, 0.3683], ["Si", 0.7475, 0.5027, 0.3654], ["Si", 0.125, 0.125, 0.3209], ["Si", 0.375, 0.375, 0.3209], ["Si", 0.125, 0.625, 0.3209], ["Si", 0.375, 0.875, 0.3209], ["Si", 0.625, 0.125, 0.3209], ["Si", 0.875, 0.375, 0.3209], ["Si", 0.625, 0.625, 0.3209], ["Si", 0.875, 0.875, 0.3209], ["Si", 0.0, 0.0, 0.2751], ["Si", 0.25, 0.25, 0.2751], ["Si", 0.0, 0.5, 0.2751], ["Si", 0.25, 0.75, 0.2751], ["Si", 0.5, 0.0, 0.2751], ["Si", 0.75, 0.25, 0.2751], ["Si", 0.5, 0.5, 0.2751], ["Si", 0.75, 0.75, 0.2751], ["Si", 0.125, 0.375, 0.2292], ["Si", 0.375, 0.125, 0.2292], ["Si", 0.125, 0.875, 0.2292], ["Si", 0.375, 0.625, 0.2292], ["Si", 0.625, 0.375, 0.2292], ["Si", 0.875, 0.125, 0.2292], ["Si", 0.625, 0.875, 0.2292], ["Si", 0.875, 0.625, 0.2292], ["Si", 0.0, 0.25, 0.1834], ["Si", 0.25, 0.0, 0.1834], ["Si", 0.0, 0.75, 0.1834], ["Si", 0.25, 0.5, 0.1834], ["Si", 0.5, 0.25, 0.1834], ["Si", 0.75, 0.0, 0.1834], ["Si", 0.5, 0.75, 0.1834], ["Si", 0.75, 0.5, 0.1834], ["Si", 0.125, 0.125, 0.1375], ["Si", 0.375, 0.375, 0.1375], ["Si", 0.125, 0.625, 0.1375], ["Si", 0.375, 0.875, 0.1375], ["Si", 0.625, 0.125, 0.1375], ["Si", 0.875, 0.375, 0.1375], ["Si", 0.625, 0.625, 0.1375], ["Si", 0.875, 0.875, 0.1375], ["Si", 0.0037, 0.0017, 0.0908], ["Si", 0.251, 0.2426, 0.0927], ["Si", 0.0036, 0.4985, 0.091], ["Si", 0.2496, 0.7478, 0.0916], ["Si", 0.5051, 0.9982, 0.0903], ["Si", 0.7533, 0.2476, 0.0905], ["Si", 0.5051, 0.5, 0.0924], ["Si", 0.7484, 0.7512, 0.0898], ["Si", 0.1295, 0.3658, 0.0469], ["Si", 0.3746, 0.1203, 0.0462], ["Si", 0.1309, 0.8776, 0.0453], ["Si", 0.3793, 0.6227, 0.0473], ["Si", 0.6319, 0.379, 0.0461], ["Si", 0.8851, 0.1294, 0.0431], ["Si", 0.6318, 0.881, 0.0403], ["Si", 0.8778, 0.6254, 0.0457], ["Si", 0.9867, 0.2762, 0.9948], ["Si", 0.2747, 0.9776, 0.9968], ["Si", 0.9859, 0.7704, 0.0023], ["Si", 0.2836, 0.4632, 0.0061], ["Si", 0.4898, 0.2628, 0.0055], ["Si", 0.7897, 0.9874, 0.995], ["Si", 0.4792, 0.7678, 0.0009], ["Si", 0.7757, 0.4835, 0.9983], ["O", 0.6964, 0.3551, 0.576], ["Be", 0.6608, 0.7351, 0.5566], ["O", 0.3741, 0.8752, 0.4759], ["Be", 0.1714, 0.0581, 0.9054], ["O", 0.9272, 0.7922, 0.6453], ["O", 0.4917, 0.2443, 0.8873], ["Ti", 0.6155, 0.6197, 0.9139], ["Be", 0.4947, 0.5816, 0.5858], ["O", 0.0555, 0.0842, 0.7756], ["O", 0.873, 0.3416, 0.639], ["O", 0.3361, 0.6152, 0.6729], ["O", 0.5779, 0.9872, 0.8932], ["O", 0.4166, 0.4166, 0.7638], ["O", 0.254, 0.2917, 0.5058], ["O", 0.7884, 0.5642, 0.6589], ["O", 0.9833, 0.7723, 0.5573], ["O", 0.0023, 0.5904, 0.7739], ["O", 0.205, 0.8467, 0.8294], ["O", 0.3767, 0.87, 0.987], ["Be", 0.6789, 0.0697, 0.6288], ["O", 0.6086, 0.3408, 0.8154], ["O", 0.0296, 0.954, 0.7029], ["O", 0.415, 0.1902, 0.8096], ["O", 0.6502, 0.0644, 0.8003], ["Ti", 0.0839, 0.2848, 0.8855], ["O", 0.9803, 0.8563, 0.7892], ["O", 0.8809, 0.3809, 0.9858], ["O", 0.1603, 0.697, 0.6016], ["O", 0.8839, 0.8724, 0.9862], ["O", 0.8238, 0.2502, 0.7894], ["Ti", 0.879, 0.0657, 0.89], ["O", 0.9176, 0.5361, 0.5733], ["Ti", 0.0231, 0.5362, 0.8296], ["Be", 0.5444, 0.9554, 0.6747], ["O", 0.5699, 0.1831, 0.9701], ["O", 0.3919, 0.7694, 0.7377], ["Ti", 0.9182, 0.4239, 0.6892], ["O", 0.3532, 0.3841, 0.8464], ["O", 0.0306, 0.6836, 0.8643], ["O", 0.9714, 0.1945, 0.8554], ["O", 0.0865, 0.3544, 0.8148], ["O", 0.2109, 0.5442, 0.8185], ["O", 0.6789, 0.197, 0.6548], ["Be", 0.968, 0.9731, 0.7539], ["O", 0.9281, 0.9441, 0.4962], ["O", 0.5254, 0.6971, 0.9557], ["Ti", 0.2544, 0.3948, 0.7881], ["Ti", 0.1809, 0.2892, 0.6896], ["Be", 0.7128, 0.1857, 0.8188], ["O", 0.4753, 0.8287, 0.6607], ["Be", 0.0392, 0.0483, 0.6575], ["O", 0.4096, 0.467, 0.5984], ["Ti", 0.6522, 0.8871, 0.8454], ["O", 0.7427, 0.1765, 0.8722], ["O", 0.6275, 0.7106, 0.7147], ["Be", 0.28, 0.7625, 0.5681], ["O", 0.4754, 0.9172, 0.8168], ["Be", 0.8948, 0.8338, 0.5238], ["O", 0.108, 0.117, 0.4764], ["Be", 0.5227, 0.8071, 0.7172], ["Be", 0.1018, 0.5915, 0.7281], ["O", 0.3989, 0.6868, 0.5867], ["O", 0.5621, 0.95, 0.7294], ["Ti", 0.0619, 0.6172, 0.5497], ["O", 0.762, 0.7677, 0.5159], ["O", 0.0131, 0.3063, 0.7201], ["Ti", 0.1268, 0.6021, 0.9217], ["Ti", 0.3535, 0.5689, 0.8559], ["O", 0.6138, 0.6261, 0.4757], ["Ti", 0.6743, 0.5527, 0.7076], ["O", 0.4138, 0.688, 0.8229], ["O", 0.6898, 0.9509, 0.6564], ["O", 0.7255, 0.5394, 0.9507], ["O", 0.2471, 0.8658, 0.6757], ["O", 0.0055, 0.5662, 0.6865], ["Be", 0.903, 0.6758, 0.677], ["O", 0.5487, 0.4583, 0.6896], ["Ti", 0.6184, 0.2253, 0.5496], ["Be", 0.5123, 0.3716, 0.8604], ["O", 0.2233, 0.1843, 0.8796], ["O", 0.8247, 0.9891, 0.7374], ["O", 0.0695, 0.4568, 0.8925], ["Ti", 0.4725, 0.0563, 0.7775], ["Ti", 0.7508, 0.4299, 0.7939], ["O", 0.8739, 0.3826, 0.4725], ["Be", 0.4955, 0.2963, 0.7807], ["O", 0.7, 0.5807, 0.7743], ["O", 0.1988, 0.5121, 0.9655], ["Ti", 0.0487, 0.8496, 0.8449], ["O", 0.5376, 0.0279, 0.509], ["Be", 0.4629, 0.8138, 0.6049], ["O", 0.7842, 0.0564, 0.9452], ["Be", 0.9823, 0.7367, 0.7557], ["Ti", 0.2585, 0.5498, 0.6159], ["Ti", 0.847, 0.9253, 0.6795], ["O", 0.6607, 0.7418, 0.876], ["O", 0.2106, 0.4786, 0.7336], ["O", 0.6956, 0.2275, 0.496], ["O", 0.3888, 0.3664, 0.987], ["Ti", 0.5174, 0.2214, 0.6789], ["O", 0.8607, 0.4723, 0.8352], ["Ti", 0.3523, 0.3864, 0.542], ["Be", 0.1262, 0.8475, 0.7023], ["O", 0.2254, 0.0279, 0.9501], ["Be", 0.8234, 0.2101, 0.6494], ["O", 0.4606, 0.0772, 0.6591], ["O", 0.3622, 0.3121, 0.6815], ["O", 0.0948, 0.9533, 0.6164], ["O", 0.5791, 0.8412, 0.5721], ["Be", 0.6946, 0.9661, 0.761], ["O", 0.0329, 0.2353, 0.9437], ["O", 0.5193, 0.509, 0.882], ["O", 0.6415, 0.6034, 0.5795], ["O", 0.4571, 0.258, 0.5565], ["O", 0.1633, 0.1396, 0.662], ["O", 0.1138, 0.7351, 0.7303], ["O", 0.0495, 0.9867, 0.8876], ["Be", 0.031, 0.8135, 0.6067], ["O", 0.2218, 0.7348, 0.5187], ["O", 0.2015, 0.4943, 0.5597], ["O", 0.4474, 0.4726, 0.5036], ["O", 0.5317, 0.2051, 0.7386], ["O", 0.1811, 0.4192, 0.6484], ["Ti", 0.7761, 0.4906, 0.5977], ["O", 0.0371, 0.5669, 0.4923], ["O", 0.6554, 0.0761, 0.5785], ["O", 0.8966, 0.0846, 0.6513], ["Be", 0.3627, 0.2331, 0.8595], ["Be", 0.5877, 0.9702, 0.5519], ["O", 0.0442, 0.7102, 0.9573], ["O", 0.8224, 0.9401, 0.8605], ["Be", 0.2026, 0.0989, 0.7646], ["Ti", 0.9885, 0.2354, 0.7855], ["O", 0.7866, 0.4182, 0.7289], ["Ti", 0.6082, 0.1374, 0.9108], ["O", 0.2211, 0.24, 0.7527], ["O", 0.3079, 0.0026, 0.7649], ["Be", 0.3534, 0.7646, 0.6847], ["Ti", 0.2535, 0.9807, 0.632], ["O", 0.7009, 0.8353, 0.789], ["O", 0.8576, 0.7384, 0.7246], ["Ti", 0.3773, 0.4727, 0.704], ["Be", 0.7316, 0.7273, 0.7559], ["O", 0.3314, 0.899, 0.5885], ["Ti", 0.3471, 0.8248, 0.794], ["O", 0.2744, 0.6496, 0.9001]]}, "structure_after_r2scan": {"lattice_angstrom": [[10.88, 0.0, 0.0], [0.0, 10.88, 0.0], [0.0, 0.0, 29.662]], "sites_fractional": [["Si", 0.0077, 0.0152, 0.4571], ["Si", 0.2099, 0.2213, 0.4588], ["Si", 0.9744, 0.4834, 0.4524], ["Si", 0.2667, 0.7732, 0.4659], ["Si", 0.4782, 0.9787, 0.4619], ["Si", 0.7738, 0.2818, 0.4527], ["Si", 0.5142, 0.5261, 0.4553], ["Si", 0.7213, 0.7282, 0.4612], ["Si", 0.12, 0.3711, 0.4116], ["Si", 0.3699, 0.1235, 0.4169], ["Si", 0.1249, 0.8738, 0.4159], ["Si", 0.3659, 0.6317, 0.4148], ["Si", 0.6219, 0.3814, 0.4111], ["Si", 0.8744, 0.1285, 0.4112], ["Si", 0.6216, 0.8765, 0.4153], ["Si", 0.8663, 0.6302, 0.4122], ["Si", 0.9986, 0.2489, 0.3647], ["Si", 0.2499, 0.998, 0.3681], ["Si", 0.0006, 0.7513, 0.3681], ["Si", 0.249, 0.4995, 0.3679], ["Si", 0.4959, 0.2477, 0.3686], ["Si", 0.748, 0.9991, 0.3678], ["Si", 0.4985, 0.7503, 0.3677], ["Si", 0.7479, 0.5025, 0.3653], ["Si", 0.125, 0.125, 0.3209], ["Si", 0.375, 0.375, 0.3209], ["Si", 0.125, 0.625, 0.3209], ["Si", 0.375, 0.875, 0.3209], ["Si", 0.625, 0.125, 0.3209], ["Si", 0.875, 0.375, 0.3209], ["Si", 0.625, 0.625, 0.3209], ["Si", 0.875, 0.875, 0.3209], ["Si", 0.0, 0.0, 0.2751], ["Si", 0.25, 0.25, 0.2751], ["Si", 0.0, 0.5, 0.2751], ["Si", 0.25, 0.75, 0.2751], ["Si", 0.5, 0.0, 0.2751], ["Si", 0.75, 0.25, 0.2751], ["Si", 0.5, 0.5, 0.2751], ["Si", 0.75, 0.75, 0.2751], ["Si", 0.125, 0.375, 0.2292], ["Si", 0.375, 0.125, 0.2292], ["Si", 0.125, 0.875, 0.2292], ["Si", 0.375, 0.625, 0.2292], ["Si", 0.625, 0.375, 0.2292], ["Si", 0.875, 0.125, 0.2292], ["Si", 0.625, 0.875, 0.2292], ["Si", 0.875, 0.625, 0.2292], ["Si", 0.0, 0.25, 0.1834], ["Si", 0.25, 0.0, 0.1834], ["Si", 0.0, 0.75, 0.1834], ["Si", 0.25, 0.5, 0.1834], ["Si", 0.5, 0.25, 0.1834], ["Si", 0.75, 0.0, 0.1834], ["Si", 0.5, 0.75, 0.1834], ["Si", 0.75, 0.5, 0.1834], ["Si", 0.125, 0.125, 0.1375], ["Si", 0.375, 0.375, 0.1375], ["Si", 0.125, 0.625, 0.1375], ["Si", 0.375, 0.875, 0.1375], ["Si", 0.625, 0.125, 0.1375], ["Si", 0.875, 0.375, 0.1375], ["Si", 0.625, 0.625, 0.1375], ["Si", 0.875, 0.875, 0.1375], ["Si", 0.0039, 0.0011, 0.0909], ["Si", 0.2505, 0.2426, 0.0927], ["Si", 0.0033, 0.4982, 0.091], ["Si", 0.2497, 0.7473, 0.0916], ["Si", 0.505, 0.9979, 0.0904], ["Si", 0.7531, 0.248, 0.0906], ["Si", 0.5052, 0.4998, 0.0923], ["Si", 0.7489, 0.7507, 0.0898], ["Si", 0.1284, 0.3654, 0.0464], ["Si", 0.3737, 0.1193, 0.0463], ["Si", 0.1303, 0.8766, 0.0452], ["Si", 0.3786, 0.6218, 0.047], ["Si", 0.6314, 0.3783, 0.0457], ["Si", 0.8839, 0.128, 0.0431], ["Si", 0.6314, 0.8798, 0.04], ["Si", 0.8776, 0.6246, 0.0452], ["Si", 0.9841, 0.2751, 0.9953], ["Si", 0.274, 0.9768, 0.9975], ["Si", 0.9857, 0.7698, 0.0023], ["Si", 0.2849, 0.4611, 0.0061], ["Si", 0.4892, 0.2611, 0.006], ["Si", 0.7899, 0.9846, 0.9956], ["Si", 0.4773, 0.7681, 0.0013], ["Si", 0.7757, 0.4821, 0.9985], ["O", 0.7036, 0.3561, 0.5743], ["Be", 0.6648, 0.7354, 0.5555], ["O", 0.3752, 0.8744, 0.4752], ["Be", 0.1719, 0.0568, 0.9058], ["O", 0.9171, 0.7958, 0.6456], ["O", 0.4934, 0.2439, 0.8874], ["Ti", 0.6145, 0.6194, 0.915], ["Be", 0.5008, 0.5797, 0.584], ["O", 0.057, 0.0822, 0.7753], ["O", 0.8793, 0.3454, 0.6376], ["O", 0.344, 0.612, 0.672], ["O", 0.5762, 0.9866, 0.8923], ["O", 0.4178, 0.4139, 0.7641], ["O", 0.2568, 0.2913, 0.5039], ["O", 0.7898, 0.5649, 0.6585], ["O", 0.9839, 0.7736, 0.5572], ["O", 0.0059, 0.5847, 0.7732], ["O", 0.2057, 0.8449, 0.8285], ["O", 0.3757, 0.8696, 0.9859], ["Be", 0.6415, 0.0847, 0.6325], ["O", 0.6085, 0.34, 0.8162], ["O", 0.0335, 0.9529, 0.7032], ["O", 0.4159, 0.1878, 0.81], ["O", 0.6512, 0.0606, 0.8009], ["Ti", 0.0839, 0.2836, 0.8865], ["O", 0.98, 0.8532, 0.7892], ["O", 0.8797, 0.3796, 0.9839], ["O", 0.171, 0.6888, 0.5998], ["O", 0.8849, 0.8713, 0.9842], ["O", 0.8218, 0.2465, 0.7889], ["Ti", 0.8781, 0.0652, 0.8907], ["O", 0.9238, 0.5378, 0.5734], ["Ti", 0.0247, 0.5349, 0.8296], ["Be", 0.5498, 0.9559, 0.6756], ["O", 0.5684, 0.1803, 0.97], ["O", 0.392, 0.7689, 0.7366], ["Ti", 0.9253, 0.4236, 0.6886], ["O", 0.3544, 0.3821, 0.8461], ["O", 0.0309, 0.6825, 0.8636], ["O", 0.9721, 0.1931, 0.8545], ["O", 0.0873, 0.3526, 0.8133], ["O", 0.2118, 0.5412, 0.8184], ["O", 0.6875, 0.2106, 0.6561], ["Be", 0.9696, 0.9696, 0.7537], ["O", 0.9325, 0.9438, 0.4955], ["O", 0.5222, 0.6977, 0.9552], ["Ti", 0.2552, 0.3942, 0.7878], ["Ti", 0.1847, 0.286, 0.6889], ["Be", 0.7138, 0.1818, 0.8193], ["O", 0.4774, 0.8322, 0.6602], ["Be", 0.0434, 0.0502, 0.6601], ["O", 0.4152, 0.466, 0.5967], ["Ti", 0.6521, 0.8851, 0.846], ["O", 0.7437, 0.1749, 0.8723], ["O", 0.6258, 0.706, 0.7149], ["Be", 0.2849, 0.7568, 0.5665], ["O", 0.4747, 0.9135, 0.8166], ["Be", 0.8973, 0.8324, 0.522], ["O", 0.1095, 0.1174, 0.4754], ["Be", 0.524, 0.8052, 0.7176], ["Be", 0.1038, 0.5901, 0.7275], ["O", 0.4064, 0.6865, 0.5853], ["O", 0.5637, 0.9478, 0.73], ["Ti", 0.0686, 0.6181, 0.5487], ["O", 0.765, 0.7665, 0.5143], ["O", 0.018, 0.3042, 0.7188], ["Ti", 0.1282, 0.6006, 0.9223], ["Ti", 0.355, 0.5672, 0.8563], ["O", 0.6155, 0.6261, 0.4743], ["Ti", 0.6794, 0.5497, 0.7076], ["O", 0.4146, 0.6835, 0.8212], ["O", 0.6919, 0.9614, 0.6565], ["O", 0.7256, 0.5392, 0.9503], ["O", 0.2457, 0.8591, 0.6737], ["O", 0.0085, 0.5681, 0.6852], ["Be", 0.8996, 0.676, 0.6774], ["O", 0.5558, 0.4468, 0.6908], ["Ti", 0.6241, 0.2268, 0.548], ["Be", 0.514, 0.3713, 0.8613], ["O", 0.2238, 0.1839, 0.8799], ["O", 0.8255, 0.9869, 0.7374], ["O", 0.0724, 0.4551, 0.8914], ["Ti", 0.4727, 0.0541, 0.7783], ["Ti", 0.7522, 0.4268, 0.7941], ["O", 0.875, 0.3823, 0.4722], ["Be", 0.4969, 0.2946, 0.7823], ["O", 0.699, 0.5767, 0.7745], ["O", 0.2032, 0.5094, 0.9639], ["Ti", 0.0501, 0.8485, 0.8448], ["O", 0.5414, 0.0243, 0.508], ["Be", 0.469, 0.8127, 0.6041], ["O", 0.7823, 0.0541, 0.9451], ["Be", 0.9821, 0.732, 0.7561], ["Ti", 0.2636, 0.544, 0.6142], ["Ti", 0.8456, 0.9372, 0.6779], ["O", 0.6616, 0.7404, 0.8762], ["O", 0.214, 0.4781, 0.7328], ["O", 0.7029, 0.22, 0.4949], ["O", 0.3887, 0.3641, 0.9861], ["Ti", 0.5307, 0.2373, 0.6817], ["O", 0.8632, 0.4687, 0.835], ["Ti", 0.3556, 0.385, 0.5393], ["Be", 0.1282, 0.8453, 0.7026], ["O", 0.2244, 0.0275, 0.9506], ["Be", 0.8284, 0.2131, 0.6473], ["O", 0.4949, 0.0872, 0.6563], ["O", 0.3675, 0.3112, 0.6817], ["O", 0.0851, 0.9508, 0.6154], ["O", 0.5846, 0.8426, 0.5719], ["Be", 0.6958, 0.9629, 0.7618], ["O", 0.0306, 0.2333, 0.9433], ["O", 0.5188, 0.5088, 0.8823], ["O", 0.6463, 0.6035, 0.5784], ["O", 0.463, 0.26, 0.5528], ["O", 0.1708, 0.1329, 0.6611], ["O", 0.115, 0.7336, 0.7309], ["O", 0.0505, 0.9861, 0.8868], ["Be", 0.0104, 0.8233, 0.6058], ["O", 0.2249, 0.7307, 0.5171], ["O", 0.2044, 0.4892, 0.5588], ["O", 0.4485, 0.4747, 0.5016], ["O", 0.5373, 0.2051, 0.7403], ["O", 0.1843, 0.4124, 0.6476], ["Ti", 0.7824, 0.491, 0.5969], ["O", 0.0373, 0.567, 0.492], ["O", 0.6483, 0.0822, 0.5803], ["O", 0.9047, 0.0907, 0.6528], ["Be", 0.3635, 0.2322, 0.8602], ["Be", 0.5906, 0.9732, 0.552], ["O", 0.046, 0.7098, 0.9569], ["O", 0.8219, 0.94, 0.8606], ["Be", 0.2038, 0.0979, 0.7641], ["Ti", 0.9875, 0.2317, 0.787], ["O", 0.7939, 0.4193, 0.7292], ["Ti", 0.6083, 0.1358, 0.9115], ["O", 0.226, 0.2374, 0.752], ["O", 0.3096, 0.0017, 0.7642], ["Be", 0.3556, 0.7627, 0.6834], ["Ti", 0.2438, 0.9721, 0.6289], ["O", 0.7006, 0.8322, 0.7892], ["O", 0.8572, 0.728, 0.7264], ["Ti", 0.381, 0.4718, 0.7044], ["Be", 0.7317, 0.7231, 0.7566], ["O", 0.3307, 0.897, 0.5867], ["Ti", 0.3475, 0.8205, 0.7934], ["O", 0.2742, 0.651, 0.8985]]}, "definitions": "The barrier for holes is the channel's valence edge less the insulator's, and that for electrons is the insulator's conduction edge less the channel's. By our own rule, the glass's valence edge passes over one filled level for every 20 anions, which in oxides usually puts it 0.2 to 0.7 eV under the highest, and with nitrogen can put it further. Its conduction edge passes over up to as many empty levels that are spread over fewer than ten atoms.", "notes_on_the_results": {"why_null": "Most of this design's stacks have no gap, so charge can cross their interfaces and pin the line-up. The mean barriers are left null, as are those of each stack with no gap."}, "run_times": ["r²SCAN and HSE06 on the channel's crystal in our DFT code (8 atoms): 26 s on 16 vCPUs (Intel Xeon).", "melt, quench and vibrations of the glass with PET-MAD, 6 runs (120 atoms): 2,001 to 2,997 s each on 4 vCPUs (AMD EPYC, Intel Xeon).", "r²SCAN relaxation of the glass in our DFT code, 6 runs (120 atoms): 255 to 1,014 s each on 16 vCPUs (AMD EPYC, Intel Xeon).", "levels of the glass in our DFT code, once with HSE06 and twice with dielectric-dependent PBE0, 6 runs (120 atoms): 254 to 688 s each on 16 vCPUs (AMD EPYC, Intel Xeon).", "melt and quench of the insulator on the channel with PET-MAD, 10 runs (234 atoms): 1,028 to 6,361 s each on 16 vCPUs (AMD EPYC).", "r²SCAN relaxation of the stack in our DFT code, 10 runs (234 atoms): 130 to 381 s each on 16 vCPUs (AMD EPYC, Intel Xeon)."]}